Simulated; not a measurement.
{"formula": "Ba4Pd3Ag", "space_group": "Pmm2", "property": "relaxed structure and formation energy", "method": {"name": "r²SCAN", "program": "dft", "known_error": "On alloys and other crystals with few anions or none in our tests, it missed measured formation enthalpies by 0.05 eV per atom and volumes by 1.5% on average. Its competing phases and elements may have used one too. Put on one zero, their energies agreed within 0.13 meV per atom in nine of ten, but about one magnetic run in fifty ended in another state."}, "notes": ["A learned potential took the relaxation's first steps, and DFT finished it. No distortion of lower symmetry was looked for, except any that an order of spins or orbitals brings, so the crystal may be unstable against one.", "The hull is built from a list of measured and predicted phases of these elements, in the same method. Most of those were relaxed by a learned potential and then loosely by DFT, which in a few left the potential's cell as it was.", "In our tests the cohesive energies of 22 transition metals missed by 0.4 eV per atom on average, and a compound carries its elements' errors in proportion.", "The states at the Fermi level are averaged over about 0.1 eV.", "A label such as Ba1 counts that element's sites, in the structure's order.", "The formation energy is relative to bcc Ba, fcc Pd (ferromagnetic in r²SCAN, unlike the real metal; the moments lower that metal by about 10 meV per Pd atom) and fcc Ag.", "Our list of phases has no other structure of this formula, so none was compared."], "values": {"formation_energy_eV_per_atom": -0.503, "energy_above_hull_meV_per_atom": 5, "cohesive_energy_eV_per_atom": 3.42, "band_gap_eV": 0.0, "states_at_fermi_level_per_eV_per_atom": 0.42, "unenhanced_sommerfeld_coefficient_mJ_per_K2_per_mol_of_atoms": 1.0, "density_g_per_cm3": 6.34, "volume_Å3_per_atom": 31.97, "magnetic_order": "none", "dimensions_of_bonding": 3, "is_polar": true, "nearest_neighbours_Å": {"Pd–Ag": 2.86, "Pd–Pd": 2.95, "Ba–Pd": 3.27}, "neighbours": {"Ba1": "3 Pd (2 at 3.34 and 1 at 3.46 Å), 4 Ag at 3.40 Å and 6 Ba (2 at 4.19 and 4 at 4.30 Å)", "Ba2": "5 Pd (1 at 3.34 and 4 at 3.41 Å), 2 Ag at 3.37 Å and 6 Ba at 4.19 Å", "Ba3": "7 Pd (2 at 3.31, 4 at 3.35 and 1 at 3.57 Å) and 6 Ba (2 at 3.93 and 4 at 4.19 Å)", "Ba4": "6 Pd (2 at 3.27 and 4 at 3.34 Å), 1 Ag at 3.71 Å and 6 Ba (2 at 3.93 and 4 at 4.30 Å)", "Pd1 and Pd2": "2 Pd at 2.95 Å (108° apart) and 7 Ba at 3.27 to 3.46 Å", "Pd3": "2 Ag at 2.86 Å (113° apart) and 7 Ba (2 at 3.34, 4 at 3.41 and 1 at 3.57 Å)", "Ag": "2 Pd at 2.86 Å (113° apart) and 7 Ba (2 at 3.37, 4 at 3.40 and 1 at 3.71 Å)"}, "lowest_mixture_of_other_formulas": [{"formula": "BaPd", "space_group": "P6_3/mmc", "share_of_atoms": 0.75, "formation_energy_eV_per_atom": -0.589, "structure_is_from": "the Materials Project"}, {"formula": "BaAg", "space_group": "Pnma", "share_of_atoms": 0.25, "formation_energy_eV_per_atom": -0.267, "structure_is_from": "the Materials Project"}], "energy_above_that_mixture_meV_per_atom": 5}, "structure": {"cell": {"a": 4.462, "b": 4.79, "c": 11.968}, "sites": [["Ba", "1a", 0, 0, 0], ["Ba", "1b", 0, 0.5, 0.2877], ["Ba", "1c", 0.5, 0, 0.5061], ["Ba", "1d", 0.5, 0.5, 0.7666], ["Pd", "1a", 0, 0, 0.711], ["Pd", "1b", 0, 0.5, 0.5666], ["Pd", "1c", 0.5, 0, 0.2081], ["Ag", "1d", 0.5, 0.5, 0.0767]], "relaxed_in": "r²SCAN", "before_relaxation": {"source": "a calculated one from the Alexandria database", "space_group": "Pmm2", "cell": {"a": 4.509, "b": 4.83, "c": 12.073}, "sites": [["Ba", "1a", 0, 0, 0], ["Ba", "1b", 0, 0.5, 0.2875], ["Ba", "1c", 0.5, 0, 0.5048], ["Ba", "1d", 0.5, 0.5, 0.7685], ["Pd", "1a", 0, 0, 0.7108], ["Pd", "1b", 0, 0.5, 0.5675], ["Pd", "1c", 0.5, 0, 0.2095], ["Ag", "1d", 0.5, 0.5, 0.0754]]}}, "notes_on_the_results": {"notes": ["The relaxed crystal is itself among the listed phases, one from Alexandria.", "No lower state came from starting with parallel spins."]}, "run_times": {"relaxation_and_ground_state": ["The learned potential PET-MAD, first guess at the structure, which DFT may not use (8 atoms): 12 s on 4 vCPUs (Intel Xeon).", "r²SCAN single point, 5 runs (8 atoms): from 16 s (128 k-points, light settings) to 34 s (336 k-points) on 4 vCPUs (AMD EPYC), summing to 2.2 min.", "r²SCAN relaxation (8 atoms, 168 k-points, 5 steps): 16 s on 16 vCPUs (AMD EPYC).", "r²SCAN single point with band energies (8 atoms, 192 k-points, bands at 177 k-points): 18 s on 16 vCPUs (AMD EPYC).", "Together these used 19 vCPU-minutes."]}}